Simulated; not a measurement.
{"formula": "Sc3Mn3Al7Si5", "space_group": "P6_3/mmc", "property": "optical response and colour of a metal", "method": {"name": "r²SCAN", "program": "dft", "known_error": "In our tests on 21 metals, its reflectance near 633 nm missed the measured one by 4 percentage points in the median, but by 19 to 28 in copper, TiN and AuAl₂, and in an earlier test by 38 in VN."}, "notes": ["The spectrum is that of independent particles, without local fields or spin–orbit coupling. The free electrons' damping isn't calculated, but taken as 0.1 eV. The transitions between bands are smeared by 0.1 eV, and their lifetimes, which would smooth peaks and dips, are left out.", "A reflectance is a flat surface's at normal incidence, and the colour is that of its mirror reflection in daylight. They and ε are means over polarisations. The film is free-standing and has that mean ε, and the sunlight is AM1.5G. The sphere is far smaller than the wavelength, and a value for a range is a mean over photon energy.", "These are the figures of the magnetic order that is given, and can change much with that order. The plasma energy and colour can be far off if the moments are false.", "The lowest plasmon is taken as the first energy at which ε₁ rises through zero with an ε₂ under 2, or under 5 if that zero is sharp. The strongest peak of energy loss can lie far higher. Over 8 eV ε₁ often grazes zero, so the plasmon can be many eV wide, and another zero could have counted. Its energy hasn't been tested against measurement."], "caution": "The crystal's structure or ground state is in some doubt; see the notes after the results.", "values": {"unscreened_plasma_energy_of_free_electrons_eV": 1.38, "least_unscreened_plasma_energy_over_polarisations_eV": 1.25, "polarisation_of_plasmon_and_onset": "across c", "lowest_plasmon_eV": 18.18, "interband_onset_eV": null, "reflectance_percent": {"450 nm": 52, "550 nm": 52, "633 nm": 54, "650 nm": 54}, "permittivity_at_633_nm": {"ε1": 6.6, "ε2": 24}, "interband_ε2": {"0.5 eV": 32, "0.75 eV": 38, "1 eV": 47, "1.25 eV": 37, "1.5 eV": 29, "2 eV": 24, "3 eV": 18, "5 eV": 14}, "colour_CIELAB": {"L*": 78, "a*": 1, "b*": 1, "C*": 1}, "sunlight_absorbed_by_an_opaque_piece_percent": 44, "daylight_through_a_10_nm_film_percent": 19, "width_of_hyperbolic_range_eV": 0.0, "absorption_of_a_small_sphere_in_water_um2_per_um3": {"400 to 700 nm": 11, "700 to 1350 nm": 3.6}, "mean_interband_ε2_from_800_to_2500_nm": 37}, "structure": {"cell": {"a": 8.278, "c": 8.902}, "sites": [["Sc", "6h", 0.2005, 0.401, 0.25], ["Mn", "6g", 0.5, 0, 0], ["Al", "2b", 0, 0, 0.25], ["Al", "12k", 0.1643, 0.3286, 0.58], ["Si", "4f", "1/3", "2/3", 0.0374], ["Si", "6h", 0.5598, 0.1196, 0.25]], "relaxed_in": "r²SCAN", "starting_structure": "a measured one from the Crystallography Open Database"}, "ground_state": {"method": "r²SCAN", "program": "dft", "energy_above_hull_meV_per_atom": 9, "magnetic_order": "antiferromagnetic"}, "notes_on_the_results": {"notes": ["The free electrons' plasma energy is 1.38 eV (1.4 across c and 1.3 along c). The plasmon is given for light polarised across c, where the crystal conducts best. That polarisation's ε₁ first rises through zero at 0.11 eV, but with an ε₂ of 101 that is too damped to count as a plasmon. The lowest zero that is sharp, or has little loss, is the plasmon at 18.18 eV.", "Up to 8 eV, the mean ε₂ of the transitions between bands has a local peak of 47 at 1.0 eV. For light polarised across c, the ε₂ of the transitions between bands is already over 1 at 0.3 eV, the lowest energy that is looked at, so no onset is given. A clear window, in which it stays under 1 just above the plasmon, is looked for only where the plasmon lies under 5 eV.", "The absorption of a small sphere of it in water has no strong, clear peak between 0.5 and 5 eV, but rises to 38 μm² per μm³ by 5 eV. The sphere's plasmon needs ε₁ near −3.5 and a small ε₂.", "From 3.30 eV to 4.55 eV, ε₁ is negative for one polarisation and positive for another, and that is the widest of several such stretches. But to count as hyperbolic it has to be larger in size than ε₂ in both, and no such range is 0.05 eV wide. Within that stretch it comes nearest at 3.43 eV, where ε is 1.9 + 16i across c and −2.4 + 20i along c.", "The remaining notes are on the crystal's structure and ground state.", "DFT often gives a metal weak moments that the real one lacks, so this one's may not be real."]}, "run_times": {"this_property": ["r²SCAN single point with independent-particle optics (36 atoms, 6×6×6 k-mesh, 221 empty bands, spin-polarised): 2.5 h on 16 vCPUs (AMD EPYC)."]}}